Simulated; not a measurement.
{"formula": "Na9FeMo6O24", "space_group": "R-3", "property": "band gap", "method": {"name": "HSE06, without phonons or spin–orbit coupling", "program": "dft", "known_error": "In our tests on 44 magnetic insulators of 3d metals, HSE06 missed the measured gap, mostly an edge of absorption, by 0.7 eV on average, and was usually too wide."}, "notes": ["The least direct gap is taken within one spin.", "HSE06's band edges were sought on its k-mesh, at points where the ground state's bands lie at or near their edges, and where its own levels pointed to a narrower gap. So a place that symmetry doesn't fix is usually taken from those bands, and is only rough.", "Excitations within a partly filled d shell can absorb light far below this gap.", "Coordinates of k are in the reciprocal axes of the conventional cell.", "The remaining notes are on the crystal's structure and ground state.", "r²SCAN+U can choose the wrong magnetic order, or give one to a crystal that really has none."], "caution": "The crystal's structure or ground state is in some doubt; see the notes after the results.", "values": {"band_gap_eV": 4.05, "gap_type": "between opposite spins", "valence_top_at": "near k = (0.22, 0, 0.39)", "conduction_bottom_at": "near k = (0, 0, 1.1)", "least_direct_gap_eV": 4.3, "least_direct_gap_at": "near k = (0.44, −0.33, 0.11)", "sizes_of_the_largest_moments_within_atomic_spheres_μB": {"Fe": 4.07}}, "structure": {"cell": {"a": 14.76, "c": 19.106}, "sites": [["Na", "18f", 0.0295, 0.2378, 0.2467], ["Na", "18f", 0.0299, 0.2378, 0.051], ["Na", "18f", 0.0281, 0.2536, 0.451], ["Fe", "6c", 0, 0, 0.257], ["Mo", "18f", 0.0057, 0.1962, 0.6365], ["Mo", "18f", 0.0324, 0.2069, 0.8549], ["O", "18f", -0.0018, 0.4009, 0.4926], ["O", "18f", 0.0244, 0.6411, 0.9876], ["O", "18f", 0.0548, 0.8272, 0.4464], ["O", "18f", 0.0554, 0.9261, 0.3167], ["O", "18f", 0.0754, 0.2076, 0.9406], ["O", "18f", 0.0702, 0.1336, 0.7973], ["O", "18f", 0.0832, 0.5571, 0.2943], ["O", "18f", 0.0886, 0.5623, 0.8122]], "relaxed_in": "r²SCAN+U (U = 2.5 eV on Fe and 2.7 eV on Mo)", "starting_structure": "a calculated one from the Materials Project"}, "ground_state": {"method": "r²SCAN+U", "program": "dft", "energy_above_hull_meV_per_atom": 19, "band_gap_eV": 3.03, "magnetic_order": "ferromagnetic", "kind_of_order_is_decided_in_this_method": false}, "notes_on_the_results": {"notes": ["The valence top is in the majority spin, and the conduction bottom in the other.", "At their nearest, the two edges' k-points lie 0.26 Å⁻¹ apart.", "The remaining notes are on the crystal's structure and ground state.", "The magnetic order is undecided, since the lowest states are too close to rank with confidence. The spins lie 9.0 Å or more apart and hardly couple, so they would be paramagnetic at all but the lowest temperatures."]}, "run_times": {"this_property": ["HSE06 single point with band energies (80 atoms, 4 k-points, bands at 3 k-points, spin-polarised): 2.8 min on 32 vCPUs (Intel Xeon)."]}}